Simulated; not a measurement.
{"formula": "AgBiZnO4", "space_group": "Imma", "property": "phonon spectrum", "method": {"name": "harmonic phonons by finite displacements in r²SCAN", "program": "The DFT code for the forces and phonopy 4.13 for the interpolation, with our own scripts for the force constants and sums", "known_error": "In our tests on crystals that r²SCAN makes metals without moments, the entropy at 298 K was typically 2% from the measured one and at worst 13% too low (13 crystals), the highest optical frequency at Γ, without any longitudinal shift, typically 4% and at worst 14% (14), and the zone's boundary wasn't tested."}, "notes": ["The force constants are from frozen waves at 5 distinct wavevectors, on a superlattice that is at least 12 Å across. The softest waves were calculated again with more k-points.", "The electrons are smeared by 0.15 eV, which weakens any anomaly that comes from the Fermi surface.", "The sums over the modes are given whether or not the crystal survives to each temperature, and leave out anharmonicity, thermal expansion and the electrons' part.", "The k-points can move a metal's low modes far: in our tests a denser mesh raised one by half in one metal, and made a large imaginary one real in another.", "An instability that the Fermi surface causes between the calculated wavevectors could be missed, as could a weak one to a uniform strain.", "The Debye temperature is that of a Debye spectrum with the same mean frequency, and can lie far from the usual one, which rests on the sound waves.", "Wavevectors q are in the reciprocal axes of the conventional cell.", "The vibrations are calculated without spin–orbit coupling, which can shift them with such heavy atoms.", "The remaining notes are on the crystal's structure and ground state.", "r²SCAN puts Cu's and Ag's filled d levels too high, so such a compound's gap is typically 0.8 to 1.5 eV too narrow, and can close."], "caution": "Some of these results are doubtful; see the notes after them.", "values": {"has_imaginary_modes": false, "highest_frequency_cm-1": 528, "optical_frequencies_at_gamma_cm-1": [56, 63, 69, 73, 84, 85, 87, 90, 91, 117, 147, 163, 197, 207, 211, 211, 237, 248, 255, 288, 305, 306, 309, 328, 366, 373, 399, 401, 427, 434, 445, 445, 466, 477, 479, 500, 500, 520, 524], "frequencies_at_zone_boundary_cm-1": {"q = (1/2, 0, 1/2)": [20, 34, 67, 68, 74, 78, 88, 91, 92, 102, 104, 106, 115, 157, 176, 186, 192, 217, 225, 245, 255, 271, 275, 306, 309, 320, 357, 378, 380, 384, 414, 424, 444, 449, 455, 458, 488, 491, 496, 501, 517, 517], "q = (0, 1/2, 1/2)": [24, 47, 57, 59, 60, 85, 86, 88, 95, 96, 106, 133, 138, 150, 158, 159, 180, 203, 223, 232, 239, 269, 288, 300, 341, 341, 368, 369, 397, 399, 409, 423, 439, 440, 447, 463, 479, 484, 496, 496, 526, 528], "q = (0, 0, 1)": [38, 48, 54, 72, 78, 81, 89, 90, 96, 111, 114, 119, 134, 136, 138, 173, 186, 206, 231, 239, 242, 282, 303, 321, 328, 328, 335, 350, 386, 405, 415, 433, 437, 444, 449, 460, 487, 498, 498, 515, 517, 521], "q = (1/2, 1/2, 0)": [48, 48, 56, 56, 80, 80, 92, 92, 102, 102, 116, 116, 154, 154, 162, 162, 192, 192, 227, 227, 271, 271, 289, 289, 353, 353, 358, 358, 390, 390, 416, 416, 446, 446, 457, 457, 486, 486, 490, 490, 525, 525]}, "dispersion_cm-1": {"(ζ, 0, 0)": {"ζ = 0": [0, 0, 0, 56, 63, 69, 73, 84, 85, 87, 90, 91, 117, 147, 163, 197, 207, 211, 211, 237, 248, 255, 288, 305, 306, 309, 328, 366, 373, 399, 401, 427, 434, 445, 445, 466, 477, 479, 500, 500, 520, 524], "ζ = 1/2*": [35, 46, 61, 74, 79, 79, 84, 88, 92, 93, 99, 107, 113, 161, 174, 190, 196, 206, 230, 246, 249, 277, 282, 304, 307, 317, 354, 376, 381, 386, 403, 434, 443, 446, 455, 460, 489, 493, 498, 498, 514, 518], "ζ = 1": [38, 48, 54, 72, 78, 81, 89, 90, 96, 111, 114, 119, 134, 136, 138, 173, 186, 206, 231, 239, 242, 282, 303, 321, 328, 328, 335, 350, 386, 405, 415, 433, 437, 444, 449, 460, 487, 498, 498, 515, 517, 521]}, "(0, ζ, 0)": {"ζ = 0": [0, 0, 0, 56, 63, 69, 73, 84, 85, 87, 90, 91, 117, 147, 163, 197, 207, 211, 211, 237, 248, 255, 288, 305, 306, 309, 328, 366, 373, 399, 401, 427, 434, 445, 445, 466, 477, 479, 500, 500, 520, 524], "ζ = 1/2*": [37, 46, 59, 59, 64, 84, 85, 89, 91, 101, 114, 118, 145, 145, 145, 168, 185, 207, 219, 233, 240, 277, 288, 315, 318, 334, 372, 386, 387, 390, 418, 424, 434, 440, 448, 464, 472, 485, 496, 502, 525, 527], "ζ = 1": [38, 48, 54, 72, 78, 81, 89, 90, 96, 111, 114, 119, 134, 136, 138, 173, 186, 206, 231, 239, 242, 282, 303, 321, 328, 328, 335, 350, 386, 405, 415, 433, 437, 444, 449, 460, 487, 498, 498, 515, 517, 521]}, "(0, 0, ζ)": {"ζ = 0": [0, 0, 0, 56, 63, 69, 73, 84, 85, 87, 90, 91, 117, 147, 163, 197, 207, 211, 211, 237, 248, 255, 288, 305, 306, 309, 328, 366, 373, 399, 401, 427, 434, 445, 445, 466, 477, 479, 500, 500, 520, 524], "ζ = 1/2*": [15, 35, 57, 69, 73, 73, 75, 87, 92, 95, 95, 106, 122, 143, 151, 195, 197, 206, 215, 242, 246, 269, 297, 312, 312, 324, 328, 364, 372, 407, 419, 423, 432, 443, 444, 462, 490, 491, 492, 505, 518, 526], "ζ = 1": [38, 48, 54, 72, 78, 81, 89, 90, 96, 111, 114, 119, 134, 136, 138, 173, 186, 206, 231, 239, 242, 282, 303, 321, 328, 328, 335, 350, 386, 405, 415, 433, 437, 444, 449, 460, 487, 498, 498, 515, 517, 521]}}, "density_of_states": {"bin_width_cm-1": 40, "percent_of_modes": [2, 11, 16, 6, 6, 8, 5, 6, 6, 6, 7, 9, 10, 4]}, "mean_frequency_cm-1": 270, "mean_frequency_by_element_cm-1": {"Ag": 90, "Bi": 139, "Zn": 153, "O": 376}, "debye_temperature_of_the_mean_frequency_K": 517, "widest_gap_cm-1": 0, "zero_point_energy_meV_per_atom": 50.2, "vibrational_free_energy_meV_per_atom": {"50 K": 50, "100 K": 46, "200 K": 32, "298 K": 8, "600 K": -102, "1000 K": -306}, "vibrational_entropy_J_per_K_mol_atoms": {"50 K": 3.4, "100 K": 9.0, "200 K": 18.9, "298 K": 26.7, "600 K": 42.5, "1000 K": 54.9}, "isochoric_heat_capacity_J_per_K_mol_atoms": {"50 K": 5.6, "100 K": 10.8, "200 K": 17.8, "298 K": 21.0, "600 K": 23.8, "1000 K": 24.5}, "isochoric_specific_heat_at_298_K_J_per_g_K": 0.33, "mean_on_site_force_constant_N_per_m": {"Ag": 69, "Bi": 372, "Zn": 112, "O": 145}, "rms_displacement_along_one_axis_at_298_K_Å": null, "rms_displacement_along_one_axis_at_0_K_Å": null, "rms_displacement_by_axis_at_298_K_Å": null}, "structure": {"cell": {"a": 6.229, "b": 6.68, "c": 9.258}, "sites": [["Ag", "4e", 0, 0.25, 0.657], ["Bi", "4a", 0, 0, 0], ["Zn", "4c", 0.25, 0.25, 0.25], ["O", "8h", 0, 0.0414, 0.2242], ["O", "8i", 0.2252, 0.25, 0.0069]], "relaxed_in": "r²SCAN", "starting_structure": "a calculated one from the Alexandria database"}, "ground_state": {"method": "r²SCAN", "program": "dft", "energy_above_hull_meV_per_atom": 80, "magnetic_order": "none"}, "notes_on_the_results": {"notes": ["No mode is imaginary at the wavevectors that were calculated. Between them the interpolation dips to 5i cm⁻¹ in a few modes, which is probably its own error. Calculated directly at q = (0, 0, 1/4), where it gave 5i, the lowest mode is 7 cm⁻¹.", "The zone's boundary is listed only where a wave doubles the cell. The softest mode there has 47% of its kinetic energy on Bi, 34% on Ag and 10% on O.", "The spectrum has no gap wider than 6 cm⁻¹.", "The displacements are unsettled and may be far off, and the sums at 50 to 200 K are less sure than the rest, since they rest on the longest waves, which the interpolation makes too soft.", "It's calculated as a metal, without LO–TO splitting, so if the real crystal has a gap, the top of each band of modes may be too low.", "The dispersion's lines are in the reciprocal axes of the conventional cell, and run from Γ up to the wave that doubles the primitive cell. A point with * is interpolated, which is least sure for the lowest branches, and can make a real mode imaginary. Here the interpolation may well make the lowest modes too soft.", "The remaining notes are on the crystal's structure and ground state.", "Spin–orbit coupling takes the ground state's density of states at the Fermi level from 0.08 to 0.00 per eV per atom."]}, "run_times": {"this_property": ["r²SCAN single point (14 atoms, 6×6×6 k-mesh): 22 s on 4 vCPUs (Intel Xeon).", "r²SCAN single point, 101 runs: from 16 s (14 atoms, 6×6×6 k-mesh) to 8.2 min (112 atoms, 30 k-points) on 16 vCPUs (Intel Xeon), summing to 2.7 h.", "phonopy, phonon spectrum and thermal properties from given force constants (14 atoms): 2 s on 4 vCPUs (AMD EPYC).", "phonopy, phonon density of states from given force constants (14 atoms): 2 s on 4 vCPUs (AMD EPYC).", "phonopy, phonon dispersion from given force constants (14 atoms): 2 s on 4 vCPUs (AMD EPYC).", "Together these used 43 vCPU-hours."]}}